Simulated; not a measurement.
{"formula": "BaVO2(AsO4)", "space_group": "P2_1/c", "property": "effective masses", "method": {"name": "r²SCAN without spin–orbit coupling or phonons, as the bare bands' conductivity masses, averaged over each edge's carriers at 300 K", "program": "The DFT code and BoltzTraP2 26.3.1"}, "notes": ["A carrier's mass is the harmonic mean over directions.", "The distance to the next band is the least at one k-point, among the states within 0.1 eV of the edge.", "A density-of-states mass gives the effective density of states at 300 K, and can lie under the conductivity mass where a band isn't parabolic.", "Coordinates of k are in the reciprocal axes of the conventional cell.", "The remaining notes are on the crystal's structure and ground state.", "In our tests on thirteen oxides of pentavalent V, the gap in r²SCAN was from 13% narrower than the measured one to 30% wider, and more often wider."], "caution": "Some of these results are doubtful; see the notes after them.", "values": {"electron_mass_mₑ": 15, "electron_masses_by_direction_mₑ": {"at 41° from the normal to the ab plane": 12, "along b": 13, "at 41° from a": 27}, "electron_density_of_states_mass_mₑ": 13, "effective_density_of_conduction_states_at_300_K_per_cm3": 1.2e+21, "conduction_bottom_at": "zone-boundary point k = (0.5, 0, 0)", "distance_to_the_next_conduction_band_eV": 0.0, "hole_mass_mₑ": 3.6, "hole_masses_by_direction_mₑ": {"along b": 1.8, "at 4° from the normal to the bc plane": 4.3, "at 4° from c": 29}, "hole_density_of_states_mass_mₑ": 7.4, "effective_density_of_valence_states_at_300_K_per_cm3": 5.1e+20, "valence_top_at": "zone-boundary point k = (0.5, 0.5, −0.5)", "distance_to_the_next_valence_band_eV": 0.0}, "structure": {"cell": {"a": 5.743, "b": 10.223, "c": 8.913, "beta": 90.78}, "sites": [["Ba", "4e", 0.1443, 0.1947, 0.0869], ["V", "4e", 0.3465, 0.5908, 0.0862], ["As", "4e", 0.3461, 0.6148, 0.7198], ["O", "4e", 0.1037, 0.6381, 0.1602], ["O", "4e", 0.1063, 0.5786, 0.6229], ["O", "4e", 0.2857, 0.6761, 0.8941], ["O", "4e", 0.3092, 0.0621, 0.5225], ["O", "4e", 0.4759, 0.2273, 0.8586], ["O", "4e", 0.4876, 0.0326, 0.2345]], "relaxed_in": "r²SCAN", "starting_structure": "a calculated one from the Materials Project"}, "ground_state": {"method": "r²SCAN", "program": "dft", "energy_above_hull_meV_per_atom": 0, "magnetic_order": "none"}, "notes_on_the_results": {"notes": ["Two bands meet at the valence top."], "on_the_method": {"known_error": "We have no test on bands as narrow as its electrons' and holes', whose masses depend strongly on the functional, and whose real carriers often hop as small polarons."}}, "run_times": {"this_property": ["r²SCAN single point with band energies, 6 runs (36 atoms, 24 k-points): from 8 s (bands at 2 k-points) to 62 s (bands at 320 k-points) on 16 vCPUs (AMD EPYC), summing to 4.0 min.", "BoltzTraP2, band interpolation and Boltzmann transport (36 atoms, 14 bands, 511 irreducible k-points): 5 s on 4 vCPUs (Intel Xeon).", "Together these used 64 vCPU-minutes."]}}